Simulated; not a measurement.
{"formula": "GaSb", "space_group": "F-43m", "property": "the elastic constants, and the bulk, shear and Young's moduli", "method": {"name": "small strains, starting from the crystal as relaxed in r²SCAN+D3", "program": "our DFT code", "run_in": "r²SCAN+D3", "as_run": ["Our DFT code strained the relaxed crystal, in r²SCAN+D3."], "in_general": "The cell is strained slightly along each independent direction, its atoms are relaxed, and the elastic constants are read from the stresses, in the ground state's own method and magnetic order. The moduli are Hill's means for a dense polycrystal at 0 K. They say how a perfect crystal gives at first, and nothing of when it yields or breaks. Our DFT code, VASP or ABINIT gives the forces and stresses, and our own scripts fit the constants to them. Outside our DFT code they also relax the atoms, and they correct VASP's stress for its cutoff."}, "notes": ["Our DFT code strained the relaxed crystal, in r²SCAN+D3."], "values": {"bulk_modulus_in_GPa": 56, "shear_modulus_in_GPa": 35, "Young's_modulus_in_GPa": 88}, "structure": {"cell": {"a": 6.1}, "sites": [["Ga", "4a", 0, 0, 0], ["Sb", "4c", 0.25, 0.25, 0.25]], "relaxed_in": "r²SCAN+D3", "starting_structure": "a calculated one from the Materials Project"}, "notes_on_the_results": {"notes": ["Elastic constants in GPa (atoms relaxed under strains of about 1%): C₁₁ = 89.0, C₁₂ = 39.2, C₄₄ = 44.8.", "A polycrystal, by Hill's mean: bulk modulus 55.8 GPa, shear modulus 35.4 GPa, Young's modulus 87.7 GPa, Poisson's ratio 0.24."]}, "run_times": {"this_calculation": ["Our DFT code, r²SCAN+D3 relaxation in a fixed cell for the elastic constants, 2 runs (2 atoms, 1,024 k-points, 3 steps): 30 to 62 s each on 4 vCPUs (Intel Xeon)."]}}